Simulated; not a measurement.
{"formula": "C2H4N5NaO6", "space_group": "C2/c", "property": "Bader charges", "method": {"name": "r²SCAN+rVV10, with Bader's analysis of the density", "program": "our DFT code", "known_error": "In our tests on over 100 crystals, our DFT code's and VASP's mean charges of an element differed by 0.01 e in the median, and by about 0.3 e at most, in perchlorates, where our DFT code's match a calculation with all the electrons."}, "notes": ["Sites are numbered by element in the order of the structure's list, and are given only where an element's atoms differ by 0.05 e or more.", "A Bader charge is not an oxidation state: in a salt it's usually smaller, and in an alloy it also counts how the atoms share the space.", "Our own script averages the atoms' charges, and gives any maximum of the density on a bond between two like atoms of a non-metal or metalloid to those atoms.", "The remaining notes are on the crystal's structure and ground state.", "The gap in r²SCAN+rVV10 is typically 20 to 30% too narrow, by our tests."], "values": {"mean_charges_e": {"Na": 0.9, "C": 1.43, "O": -0.73, "N": -0.37, "H": 0.62}, "charges_of_unlike_sites_e": {"O1": -1.27, "O2": -0.45, "O3": -0.48, "N1": -1.25, "N2": -0.66, "N3": 0.36}, "mean_basin_volumes_Å3": {"Na": 8.8, "C": 5.4, "O": 18.0, "N": 10.6, "H": 2.1}}, "structure": {"cell": {"a": 15.285, "b": 8.682, "c": 6.491, "beta": 116.61}, "sites": [["Na", "4e", 0, 0.0687, 0.25], ["C", "8f", 0.0689, 0.4404, 0.2663], ["O", "8f", 0.0928, 0.1075, 0.6634], ["O", "8f", 0.1719, 0.2495, 0.2708], ["O", "8f", 0.2206, 0.4877, 0.2959], ["N", "4e", 0, 0.3417, 0.25], ["N", "8f", 0.0458, 0.4103, 0.7609], ["N", "8f", 0.1606, 0.388, 0.2799], ["H", "8f", 0.0907, 0.2139, 0.7106], ["H", "8f", 0.1607, 0.0865, 0.7012]], "relaxed_in": "r²SCAN+rVV10", "starting_structure": "a calculated one from the Materials Cloud three-dimensional crystals database, as copied in the data set Massive Atomic Diversity"}, "ground_state": {"method": "r²SCAN+rVV10", "program": "our DFT code", "energy_above_hull_meV_per_atom": 491, "magnetic_order": "none"}, "run_times": {"this_property": ["Our DFT code, r²SCAN+rVV10 single point with Bader charges (36 atoms, 126 k-points): 21 s on 16 vCPUs (Intel Xeon)."]}}